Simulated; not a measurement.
{"formula": "CsH2PO4", "space_group": "P2_1", "property": "spin–orbit splittings at the band edges", "method": {"name": "r²SCAN with spin–orbit coupling", "program": "dft", "known_error": "In our tests on 11 semiconductors with no atom heavier than tellurium, r²SCAN's split-off energies were typically 5% under the measured ones (in Carrier and Wei, arXiv:cond-mat/0403409), while its gaps are usually too narrow, and its spin splittings have had only one test against measurement (Sakano et al., arXiv:1205.3005)."}, "notes": ["The bands, and so the gap, were made self-consistent with spin–orbit coupling, with no atom moved.", "Coordinates of k are in the reciprocal axes of the conventional cell.", "The remaining notes are on the crystal's structure and ground state.", "The gap in r²SCAN is typically 20 to 30% too narrow, by our tests."], "structure": {"cell": {"a": 4.917, "b": 6.312, "c": 7.988, "beta": 108.83}, "sites": [["Cs", "2a", 0.0235, 0, 0.2648], ["H", "2a", 0.1771, 0.4931, 0.3542], ["H", "2a", 0.5146, 0.2337, -0.0284], ["P", "2a", 0.4719, 0.9871, 0.7622], ["O", "2a", 0.1515, 0.9944, 0.6761], ["O", "2a", 0.3923, 0.4956, 0.392], ["O", "2a", 0.4135, 0.2964, 0.1211], ["O", "2a", 0.413, 0.6988, 0.1323]], "relaxed_in": "r²SCAN", "starting_structure": "a measured one, of the deuterated compound, from the Crystallography Open Database"}, "values": {"r²SCAN_gap_without_the_coupling_eV": 5.97, "r²SCAN_gap_with_the_coupling_eV": 5.97, "valence_top_at": "zone-boundary point k = (0.5, 0, 0)", "conduction_bottom_at": "Γ", "valence_spin_splitting_meV": 0, "valence_spin_splitting_coefficient_α_eV_Å": "under 0.05", "conduction_spin_splitting_meV": 0, "conduction_spin_splitting_coefficient_α_eV_Å": "under 0.05"}, "ground_state": {"method": "r²SCAN", "program": "dft", "energy_above_hull_meV_per_atom": 0, "magnetic_order": "none"}, "notes_on_the_results": {"notes": ["Without the coupling, neither edge is a threefold level that lies clear of the other bands, so no split-off energy is given.", "Spins at the valence edge: the band's two branches lie within 1 meV of each other. Near the zone-boundary point k = (0.5, 0, 0) they have no splitting that is linear in k, or one with a coefficient under 0.05 eV Å. The fit gives about 0.007, which is too small to be resolved here.", "Spins at the conduction edge: the band's two branches lie within 1 meV of each other. Near Γ they have no splitting that is linear in k, or one with a coefficient under 0.05 eV Å."]}, "run_times": {"this_property": ["r²SCAN+SOC single point with band energies (16 atoms, 40 k-points, with a search for the band edges over many further k-points): 35 s on 16 vCPUs (AMD EPYC)."]}}